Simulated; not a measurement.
{"formula": "BiIn2Se4", "space_group": "I4/m", "property": "Bader charges", "method": {"name": "r²SCAN+rVV10, with Bader's analysis of the density", "program": "our DFT code", "known_error": "In our tests on over 100 crystals, our DFT code's and VASP's mean charges of an element differed by 0.01 e in the median, and by about 0.3 e at most, in perchlorates, where our DFT code's match a calculation with all the electrons."}, "notes": ["A Bader charge is not an oxidation state: in a salt it's usually smaller, and in an alloy it also counts how the atoms share the space.", "Our own script averages the atoms' charges, and gives any maximum of the density on a bond between two like atoms of a non-metal or metalloid to those atoms.", "The values leave out spin–orbit coupling.", "The remaining notes are on the crystal's structure and ground state.", "Without spin–orbit coupling, the gap in r²SCAN+rVV10 of a compound of Pb, Bi or Po can be far wider than the real one, as it is in PbTe and Bi₂Te₃.", "With spin–orbit coupling a gap in r²SCAN+rVV10 is usually too narrow, so it needn't be nearer the real one than the gap without.", "r²SCAN+rVV10 can choose the wrong magnetic order, or give one to a crystal that really has none."], "caution": "The crystal's structure or ground state is in some doubt; see the notes after the results.", "structure": {"cell": {"a": 7.779, "c": 6.863}, "sites": [["Bi", "2a", 0, 0, 0], ["In", "4d", 0, 0.5, 0.25], ["Se", "8h", 0.1889, 0.3306, 0]], "relaxed_in": "r²SCAN+rVV10", "starting_structure": "a calculated one from the Alexandria database"}, "values": {"mean_charges_e": {"Bi": 0.86, "In": 1.13, "Se": -0.78}, "mean_basin_volumes_Å3": {"Bi": 34.4, "In": 19.2, "Se": 33.7}}, "ground_state": {"method": "r²SCAN+rVV10", "program": "our DFT code", "energy_above_hull_meV_per_atom": 82, "magnetic_order": "antiferromagnetic"}, "notes_on_the_results": {"notes": ["The remaining notes are on the crystal's structure and ground state.", "The crystal lies 82 meV per atom above another structure of this formula, one built by analogy with a form of BiGa₂Se₄, in space group P4/nnc."]}, "run_times": {"this_property": ["Our DFT code, r²SCAN+rVV10 single point with Bader charges (14 atoms, 96 k-points, spin-polarised): 37 s on 16 vCPUs (AMD EPYC)."]}}